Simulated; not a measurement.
{"film": "amorphous In–Ga–Zn oxide (In:Ga:Zn = 2:1:1)", "defect": "an oxygen vacancy", "method": "Plane-wave PAW DFT in VASP 6.6.1, with the potentials In_d, Ga_d_GW, Zn, O and H, at 450 eV, in a periodic amorphous cell of about 72 metal atoms, made self-consistent at the one k-point (¼, ¼, ¼). Each run begins with a rough one in PBEsol, which in a charged cell gives a BRMIX warning, as it starts from neutral atoms. Every run is a single point at a structure that r²SCAN relaxed in our DFT code, in a cell that a learned potential had quenched. A defect's structure is a minimum from a search about one site. It needn't be the lowest there, nor its charge the stable one. The cell has one defect for about 100 O, and a uniform background cancels any charge. Its O are matched to the perfect film's by the least movement, which also names any vacant site, and a distance from the defect is from the nearest of that site and its H. r²SCAN and LAK are meta-GGAs, and HSE06 is a screened hybrid. A shift is a core electron's binding energy, as XPS sees it, less its element's mean in the perfect cell. An initial-state shift has no hole, and is that of the depth of r²SCAN's 1s level, for the metals too. A shift with the hole comes from the cost in total energy of taking an electron from one atom's O 1s, In 3d, Ga 2p or Zn 2p shell and out of the cell, while the valence electrons relax, without spin, and the atoms and the other core electrons are held. That cost less the 1s level's depth is set against its mean over eight O, or two atoms of that metal, drawn at random from the perfect cell, and the difference is added to the initial-state shift. A defect's cell is aligned with the perfect one on the levels of the half of the atoms that lie furthest from the defect. The atoms described are any hydroxyl's O, the nearest metal to any H on metal and, where electrons are trapped, the nearby metal or pair of metals whose spheres gain most s electrons in r²SCAN. Beside an H, those must also match the metals that hold the electrons in our DFT code. If that leaves no O or no metal, the most changed one is added, which is that within 4 Å whose 1s level the defect moves most, up or down. In, Ga and Zn count as bonded to O within 2.65, 2.35 and 2.5 Å, and to H within 2.45, 2.2 and 2.25, and H to O within 1.3.", "film's_making": "The film is modelled by 8 cubic, periodic and stoichiometric cells of 171 atoms, with no surface and no hydrogen of their own. A learned potential cooled each from a melt, at 10 K/ps from 1,900 to 700 K, at no pressure. r²SCAN relaxed the cells to zero pressure, though a cube keeps a shear stress of about 1 GPa, and aged them: it put a vacancy (neutral, and +2) or a proton at each O, or a hydride beside each metal atom, relaxed, undid that and relaxed again, and kept any form that was over 0.04 eV lower with no O–O or metal–metal bond. A wider search can still find lower ones. A sputtered or ALD film isn't made so, and its structure may differ.", "known_errors": "An initial-state shift can have the wrong sign beside a defect: in our first 450 or so defects, r²SCAN's hole added 0.4 to 1.0 eV at a hydroxyl, and took 0.3 to 1.0 eV from a metal with trapped electrons, 0.2 ± 0.1 from a hydride's metal and 0.1 ± 0.2 from an O beside a vacancy. Beside a charged defect that was alone, with no free carriers, the shifts would be roughly 0.2 eV higher for each positive charge and lower for each negative one, which can be 100% of them, and that isn't added. The few drawn atoms leave the zero of the shifts with a hole unsure by about 0.04 eV, or 8% of a shift of 0.5 eV. In five defects' cells, a cutoff of 600 eV or four k-points moved r²SCAN's shifts by at most 0.01 eV, or 2% of their mean size. Between gases, such shifts were within about 5% of those of PySCF with all electrons, though each metal had only two or three gases. No larger cell was tried, and no second code has repeated a film.", "lab_check": "Against hydroxyls' measured O 1s shifts in eight crystalline hydroxides and oxyhydroxides, r²SCAN's were 14% (0.16 eV) off on average, mostly too small, which passes our bar of 25%. LAK's and HSE06's were 12% off. In amorphous InGaZnO₄, ZnGa₂O₄ and ZnAl₂O₄, seven separations of O 1s from a metal's line, less the same in that metal's own oxide, were 92% (0.23 eV) off in r²SCAN, which misses that bar, though the sources themselves scatter by 0.1 to 0.3 eV. The shifts of metal–metal bonds in GaSe and InSe had the right sign and were 33% too small, but are too few for a test. No shift at a vacancy or a hydride was checked.", "series": "XPS shifts: oxygen vacancies in amorphous In–Ga–Zn oxide (In:Ga:Zn = 2:1:1)", "cell": {"name": "cell 1, site 106", "atoms_with_no_defect": "In36 Ga18 Zn18 O99", "side_Å": 13.07, "film's_density_g/cm³": 6.1}, "charge": "0", "metals_about_the_vacant_site_in_the_perfect_film": "In4", "atoms_within_4_Å_of_the_defect_or_described_below,_by_their_numbers_in_this_cell,_xyz_in_Å": "the vacant site: 0.00 0.00 0.00; In 29: 0.21 1.68 0.16; In 5: -1.86 -0.45 0.11; In 23: 1.00 -1.76 1.28; O 93: 1.90 -1.57 -0.80; In 7: 1.25 -0.41 -2.34; O 151: -1.12 -2.02 1.66; O 111: -1.54 -2.10 -1.17; O 157: 1.84 1.55 -1.79; O 83: -0.79 2.75 -1.34; O 102: -2.72 0.59 -1.63; O 97: -0.69 2.66 1.83; O 104: -0.58 -0.32 -3.33; O 130: 1.97 2.76 0.62; In 30: -1.39 1.60 -2.92; O 115: 0.56 -0.90 3.47; O 86: 3.03 -1.58 1.51; O 110: -3.65 0.44 0.99; Zn 65: -1.37 -1.19 3.43; Ga 41: 3.75 -1.02 -0.24; O 161: 0.96 -3.78 0.56; Zn 56: -2.06 -1.62 -2.99", "atoms": [{"line": "O 1s of atom 93", "is": "the most changed O within 4 Å", "neighbours_(and_how_many_O_each_metal_has)": "Ga at 2.01 Å (5 O), In at 2.03 Å (4 O), In at 2.27 Å (5 O), In at 2.27 Å (5 O)", "from_the_defect_Å": 2.59, "in_the_perfect_film": "Ga at 1.96 Å (5 O), In at 2.03 Å (5 O), In at 2.18 Å (5 O), In at 2.35 Å (6 O)", "moved_from_there_Å": 0.22, "initial-state_shift_in_r²SCAN_eV": 0.62, "of_which_the_change_from_the_perfect_film_eV": 0.54, "shift_with_the_hole_eV": {"r²SCAN": 0.47, "LAK": 0.44, "HSE06": 0.49}}, {"line": "In 3d of atom 29", "is": "a metal with a share of the trapped electrons", "neighbours": "O at 2.10, 2.11, 2.13 and 2.54 Å; nearest metal In at 2.98 Å", "from_the_defect_Å": 1.7, "in_the_perfect_film": "O at 2.06, 2.07, 2.10, 2.10 and 2.31 Å; nearest metal Ga at 3.11 Å", "moved_from_there_Å": 0.42, "s_electrons_gained_in_r²SCAN": 0.1, "initial-state_shift_in_r²SCAN_eV": 0.22, "of_which_the_change_from_the_perfect_film_eV": 0.36, "shift_with_the_hole_eV": {"r²SCAN": -0.36, "LAK": -0.36, "HSE06": -0.37}}, {"line": "In 3d of atom 5", "is": "a metal with a share of the trapped electrons", "neighbours": "O at 2.12, 2.18, 2.20 and 2.33 Å; nearest metal In at 2.98 Å", "from_the_defect_Å": 1.92, "in_the_perfect_film": "O at 2.11, 2.14, 2.17, 2.18, 2.25 and 2.53 Å; nearest metal Ga at 3.03 Å", "moved_from_there_Å": 0.29, "s_electrons_gained_in_r²SCAN": 0.08, "initial-state_shift_in_r²SCAN_eV": 0.56, "of_which_the_change_from_the_perfect_film_eV": 0.38, "shift_with_the_hole_eV": {"r²SCAN": 0.01, "LAK": 0.03, "HSE06": 0.0}}], "other_atoms_within_4_Å": {"columns": "the atom (and its neighbours), its distance from the defect in Å, its initial-state shift in r²SCAN, and the change in that from the perfect film, in eV", "rows": ["In 23 (5 O, was 6 O) 2.39 0.70 0.42", "In 7 (4 O, was 5 O) 2.68 0.30 0.07", "O 151 (In3Zn) 2.84 0.46 0.20", "O 111 (InGaZn) 2.86 -0.17 0.07", "O 157 (In3Ga) 2.99 0.03 -0.20", "O 83 (In2Zn) 3.16 -0.45 -0.17", "O 102 (In3) 3.23 -0.34 0.02", "O 97 (In2Ga) 3.30 -0.13 -0.12", "O 104 (In2Zn) 3.39 -0.04 -0.07", "O 130 (In2Ga) 3.45 -0.23 -0.03", "In 30 (5 O) 3.61 -0.10 -0.10", "O 115 (In3Zn) 3.63 0.07 0.24", "O 86 (In2Ga) 3.74 -0.08 0.22", "O 110 (In2Zn2) 3.80 0.23 0.03", "Zn 65 (4 O) 3.88 0.24 0.16", "Ga 41 (5 O) 3.90 -0.18 0.18", "O 161 (In3) 3.94 -0.20 0.15", "Zn 56 (4 O) 3.98 -0.45 0.04"]}, "initial-state_shifts_in_r²SCAN_of_the_cell's_98_O": {"mean_change_from_the_perfect_film_of_the_13_within_4_Å_eV": 0.07, "greatest_eV": {"here": 0.96, "at_the_same_sites_in_the_perfect_film": 1.03}, "number_over_+0.8_eV": {"here": 1, "at_the_same_sites_in_the_perfect_film": 1}}, "mean_seconds_for_one_hole_on_16_vCPUs,_with_the_last_two_starting_from_r²SCAN's_orbitals": {"the start in PBEsol": 281, "r²SCAN": 537, "LAK": 617, "HSE06": 3223}, "run_times": ["r²SCAN ground state, with core levels and field gradients, in VASP, 2 runs (170 to 171 atoms): 657 s each on 16 vCPUs (AMD EPYC).", "single points with a core hole in r²SCAN, then LAK, then HSE06, in VASP, 3 runs (170 atoms): 3,872 to 5,835 s each on 16 vCPUs (AMD EPYC, Intel Xeon).", "LAK ground state, with core levels and field gradients, in VASP (170 atoms): 837 s on 16 vCPUs (AMD EPYC).", "HSE06 ground state, with core levels and field gradients, in VASP (170 atoms): 2,544 s on 16 vCPUs (Intel Xeon)."]}